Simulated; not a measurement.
{"formula": "Mg(NH3)(H5BN)2", "space_group": "P2_1/c", "property": "orbital make-up of the electronic states", "method": {"name": "r²SCAN+rVV10, with Löwdin's projections of the states", "program": "our DFT code", "known_error": "In our tests on 61 crystals, our DFT code and VASP agreed within 0.05 eV on a centre and 1 point on a share nine times in ten, but another choice of orbitals often changes a share by 10 to 60% of itself, and typically moves a centre by 0.1 eV, or by 0.3 for an early metal's d and 0.7 for a metal's p."}, "notes": ["Our DFT code projects the states on free atoms' orbitals, made orthogonal by Löwdin's method, and our own script averages over energy, so counts and shares are approximate.", "A shell's centre is the mean energy of the middle 80% of its filled states, over all its element's atoms, and its marks are the means around their 10% and 90% points. Its count includes its share of the bonds, so a formally empty shell has one too.", "What a shell has below the lowest energy that is counted, as in the 2s bands of N, O and F, is left out, so its count can be short.", "Energies are from the valence-band top, and states are counted down to −12 eV. A shell may have gaps between its marks, so its centre is a mean and needn't be a level. Weight in a distant band can pull a mark far out, and the centre too.", "The shares of the highest filled and the lowest empty state are means over any states that are degenerate with them. Those within 0.3 eV can differ, since a flatter band nearby can outweigh that state.", "The remaining notes are on the crystal's structure and ground state.", "The gap in r²SCAN+rVV10 is typically 20 to 30% too narrow, by our tests."], "caution": "Some of these results are doubtful; see the notes after them.", "values": {"filled_shells": {"N 2p": {"electrons_per_atom": 4.4, "centre_eV": -4.32, "lower_mark_eV": -6.8, "upper_mark_eV": -1.0}, "H 1s": {"electrons_per_atom": 0.7, "centre_eV": -4.04, "lower_mark_eV": -7.4, "upper_mark_eV": -0.8}, "B 2p": {"electrons_per_atom": 2.4, "centre_eV": -2.39, "lower_mark_eV": -5.0, "upper_mark_eV": -0.7}}, "shares_within_0.3_eV_of_the_valence_band_top_percent": {"N 2p": 42, "H 1s": 34, "B 2p": 19, "the rest": 5}, "shares_within_0.3_eV_of_the_conduction_band_bottom_percent": {"H 1s": 33, "B 2p": 15, "N 2p": 3, "the rest": 49}, "shares_of_the_highest_filled_state_percent": {"N 2p": 43, "H 1s": 33, "B 2p": 19, "the rest": 5}, "shares_of_the_lowest_empty_state_percent": {"H 1s": 32, "B 2p": 16, "N 2p": 2, "the rest": 50}}, "structure": {"cell": {"a": 7.816, "b": 8.923, "c": 8.526, "beta": 95.29}, "sites": [["N", "4e", 0.0322, 0.0038, 0.2164], ["N", "4e", 0.3311, 0.6081, 0.9724], ["N", "4e", 0.414, 0.1241, 0.165], ["H", "4e", -0.0023, 0.0802, 0.1305], ["H", "4e", 0.0118, 0.0584, 0.318], ["H", "4e", 0.0577, 0.6995, 0.9955], ["H", "4e", 0.0583, 0.0788, 0.7943], ["H", "4e", 0.2197, 0.7175, 0.1868], ["H", "4e", 0.2608, 0.1561, 0.6718], ["H", "4e", 0.2448, 0.6492, 0.498], ["H", "4e", 0.3158, 0.507, 0.0253], ["H", "4e", 0.2743, 0.224, 0.3702], ["H", "4e", 0.3985, 0.1451, 0.0472], ["H", "4e", 0.4548, 0.6384, 0.0056], ["H", "4e", 0.4758, 0.1624, 0.8163], ["H", "4e", 0.4578, 0.6056, 0.3112], ["Mg", "4e", 0.2917, 0.5712, 0.7283], ["B", "4e", 0.2083, 0.7228, 0.0401], ["B", "4e", 0.3531, 0.2375, 0.7582]], "relaxed_in": "r²SCAN+rVV10", "starting_structure": "a calculated one from the Materials Project"}, "ground_state": {"method": "r²SCAN+rVV10", "program": "our DFT code", "energy_above_hull_meV_per_atom": 13, "magnetic_order": "none"}, "notes_on_the_results": {"notes": ["The rest of the states lies in shells that aren't named, such as most elements' outer s, or in no orbital, as between the atoms. At the conduction-band bottom it is so large that the named shells are a poor description. Most metals' empty p shells aren't projected on, so their neighbours' counts and shares take in part of that weight."]}, "run_times": {"this_property": ["Our DFT code, r²SCAN+rVV10 single point with density of states (76 atoms, 36 k-points, 7×7×7 k-mesh for the density of states): 82 s on 16 vCPUs (AMD EPYC)."]}}